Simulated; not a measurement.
{"formula": "Sc4RuGa3", "space_group": "Pmm2", "property": "optical response and colour of a metal", "method": {"name": "r²SCAN", "program": "dft", "known_error": "In our tests on 21 metals, its reflectance near 633 nm missed the measured one by 4 percentage points in the median, but by 19 to 28 in copper, TiN and AuAl₂, and in an earlier test by 38 in VN."}, "notes": ["The spectrum is that of independent particles, without local fields or spin–orbit coupling. The free electrons' damping isn't calculated, but taken as 0.1 eV. The transitions between bands are smeared by 0.1 eV, and their lifetimes, which would smooth peaks and dips, are left out.", "A reflectance is a flat surface's at normal incidence, and the colour is that of its mirror reflection in daylight. They and ε are means over polarisations. The film is free-standing and has that mean ε, and the sunlight is AM1.5G. The sphere is far smaller than the wavelength, and a value for a range is a mean over photon energy. The dip is the lowest clear local minimum from 390 to 750 nm, and its place is only rough.", "The lowest plasmon is taken as the first energy at which ε₁ rises through zero with an ε₂ under 2, or under 5 if that zero is sharp. The strongest peak of energy loss can lie far higher. Over 8 eV ε₁ often grazes zero, so the plasmon can be many eV wide, and another zero could have counted. Its energy hasn't been tested against measurement."], "caution": "The crystal's structure or ground state is in some doubt; see the notes after the results.", "values": {"unscreened_plasma_energy_of_free_electrons_eV": 3.13, "least_unscreened_plasma_energy_over_polarisations_eV": 1.65, "polarisation_of_plasmon_and_onset": "along a", "lowest_plasmon_eV": 14.13, "interband_onset_eV": null, "reflectance_percent": {"450 nm": 46, "550 nm": 51, "633 nm": 56, "650 nm": 57}, "permittivity_at_633_nm": {"ε1": -2.8, "ε2": 18}, "dip_in_reflectance": {"wavelength_nm": 470, "reflectance_percent": 44}, "interband_ε2": {"0.5 eV": 93, "0.75 eV": 47, "1 eV": 30, "1.25 eV": 22, "1.5 eV": 25, "2 eV": 17, "3 eV": 13, "5 eV": 8.9}, "plasmonic_quality_−ε1/ε2_at_633_nm": 0.16, "colour_CIELAB": {"L*": 77, "a*": 4, "b*": 5, "C*": 7}, "sunlight_absorbed_by_an_opaque_piece_percent": 43, "daylight_through_a_10_nm_film_percent": 30, "width_of_hyperbolic_range_eV": 0.0, "absorption_of_a_small_sphere_in_water_um2_per_um3": {"400 to 700 nm": 17, "700 to 1350 nm": 5.2}, "mean_interband_ε2_from_800_to_2500_nm": 38}, "structure": {"cell": {"a": 3.465, "b": 4.221, "c": 10.377}, "sites": [["Sc", "1a", 0, 0, 0], ["Sc", "1b", 0, 0.5, 0.3241], ["Sc", "1c", 0.5, 0, 0.5329], ["Sc", "1d", 0.5, 0.5, 0.8103], ["Ru", "1a", 0, 0, 0.743], ["Ga", "1b", 0, 0.5, 0.5916], ["Ga", "1c", 0.5, 0, 0.244], ["Ga", "1d", 0.5, 0.5, 0.093]], "relaxed_in": "r²SCAN", "starting_structure": "a calculated one from the Alexandria database"}, "ground_state": {"method": "r²SCAN", "program": "dft", "energy_above_hull_meV_per_atom": 79, "magnetic_order": "none"}, "notes_on_the_results": {"notes": ["The free electrons' plasma energy is 3.13 eV (4.3 along a, 2.9 along b and 1.7 along c). The plasmon is given for light polarised along a, where the crystal conducts best. That polarisation's ε₁ first rises through zero at 2.50 eV, but with an ε₂ of 9.8 that is too damped to count as a plasmon. The lowest zero that is sharp, or has little loss, is the plasmon at 14.13 eV.", "For light polarised along a, the ε₂ of the transitions between bands is already over 1 at 0.3 eV, the lowest energy that is looked at, so no onset is given. A clear window, in which it stays under 1 just above the plasmon, is looked for only where the plasmon lies under 5 eV.", "At 633 nm, depending on the polarisation, it reflects 58% along a, 53% along b and 56% along c, a contrast of 5 points.", "The absorption of a small sphere of it in water has no strong, clear peak between 0.5 and 5 eV, but rises to 57 μm² per μm³ by 5 eV. The sphere's plasmon needs ε₁ near −3.5 and a small ε₂.", "From 3.01 eV to 3.87 eV, ε₁ is negative for one polarisation and positive for another, and that is the widest of several such stretches. But to count as hyperbolic it has to be larger in size than ε₂ in both, and no such range is 0.05 eV wide. Within that stretch it comes nearest at 3.24 eV, where ε is −1.6 + 11i along a, −1.8 + 13i along b and 2.3 + 12i along c.", "The remaining notes are on the crystal's structure and ground state.", "Another structure of this formula, one from Alexandria in space group P4/mmm, lies 68 meV per atom below the crystal."]}, "run_times": {"this_property": ["r²SCAN single point with independent-particle optics (8 atoms, 378 k-points, 189-point k-mesh for the optics, 121 bands, k·p interpolation between the k-points): 1.9 min on 4 vCPUs (Intel Xeon)."]}}